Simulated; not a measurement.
{"formula": "K2LiBS3", "space_group": "C2", "property": "refractive index and optical absorption", "method": {"name": "r²SCAN by independent particles, moved to HSE06's gap, without excitons, local fields, phonons or spin–orbit coupling", "program": "dft", "known_error": "In our tests on 54 crystals with direct gaps over 1.2 eV, it missed the refractive index measured below the gap by 3% on average, while Abbe numbers were about a quarter too high, and absorption near the edge was often only half the measured."}, "notes": ["Local fields, which are strong in a molecule or a molecular ion, would lower the index most along its bonds, and can halve the birefringence.", "Coordinates of k are in the reciprocal axes of the conventional cell.", "The remaining notes are on the crystal's structure and ground state.", "The gap in r²SCAN is typically 20 to 30% too narrow, by our tests."], "values": {"refractive_index_at_long_wavelengths": 1.86, "electronic_permittivity": 3.47, "refractive_index_at_589_nm": 1.92, "refractive_index_at_589_nm_by_polarisation": {"at 44° from a": 1.79, "along b": 1.97, "at 29° from c": 1.99}, "birefringence_at_long_wavelengths": 0.171, "birefringence_at_589_nm": 0.198, "abbe_number": 22, "onset_of_direct_absorption_at_1_per_μm_eV": 4.37, "onset_above_band_gap_eV": 0.28, "onset_of_direct_absorption_at_10_per_μm_eV": 4.72, "direct_absorption_at_589_nm_per_μm": 0, "efficiency_of_an_ideal_solar_cell_0.5_μm_thick_by_direct_absorption_percent": 0.0}, "structure": {"cell": {"a": 10.249, "b": 7.662, "c": 8.772, "beta": 104.84}, "sites": [["K", "2a", 0, 0, 0], ["K", "2b", 0, 0.2209, 0.5], ["K", "4c", 0.162, 0.715, 0.6818], ["Li", "4c", 0.1291, 0.4569, 0.979], ["B", "4c", 0.1589, 0.6897, 0.2255], ["S", "4c", 0.0742, 0.4793, 0.2373], ["S", "4c", 0.1443, 0.8757, 0.3474], ["S", "4c", 0.2427, 0.2051, 0.9225]], "relaxed_in": "r²SCAN", "starting_structure": "a calculated one from the Open Quantum Materials Database"}, "ground_state": {"method": "r²SCAN", "program": "dft", "energy_above_hull_meV_per_atom": 0, "magnetic_order": "none"}, "notes_on_the_results": {"notes": ["Every transition is moved up by 0.70 eV, which makes the least direct gap 4.17 eV, as in HSE06. The band gap in HSE06 is 4.09 eV, and without phonons nothing is absorbed between the two.", "The transition across r²SCAN's least direct gap, at a point near k = (0, 0.75, 0), is weak: its Kane energy 2|p|²/m is 0.02 eV, as a mean over polarisations. The first transition at that point whose mean Kane energy is 1 eV or more lies 0.91 eV higher.", "Some polarisation reaches 1 per μm at 4.34 eV, and at 4.63 eV all of them do, a spread of 0.29 eV. The first polarisation lies at 36° from a and the last at 34° from a, 70° apart.", "Up to 11 eV, the mean ε₂, smoothed by 0.1 eV, has peaks of 4.9 at 5.1 eV, 4.8 at 8.0 eV and 5.1 at 9.5 eV.", "The onsets share the error of HSE06's gap. In our tests on crystals other than halides to which it gave 4 to 6 eV, HSE06 missed 14 measured band gaps by 0.4 eV on average, nearly always too narrow, and 28 edges of absorption by as much, either way."]}, "run_times": {"this_property": ["HSE06 single point with band energies (14 atoms, 18 k-points, bands at 5 k-points): 15 s on 16 vCPUs (AMD EPYC).", "r²SCAN single point with independent-particle optics (14 atoms, 48 k-points, 104 bands, k·p interpolation between the k-points): 74 s on 4 vCPUs (Intel Xeon).", "r²SCAN single point with independent-particle optics (14 atoms, 48 k-points, 1 k-point for the optics, 28 empty bands): 37 s on 4 vCPUs (Intel Xeon).", "Together these used 11 vCPU-minutes."]}}